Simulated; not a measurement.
{"formula": "Sn3GeSe4", "space_group": "Pm", "property": "Mössbauer parameters", "of": {"nucleus": "119Sn"}, "method": {"name": "r²SCAN+rVV10", "program": "dft", "known_error": "In our tests its isomer shifts missed 27 measured ones by 0.12 mm/s on average, and its splittings were typically a quarter off, and too large for tin(II)."}, "notes": ["The parameters are for atoms at rest. Velocities are for the γ ray of 23.87 keV. The splitting has the sign of eQVzz, for the excited level's tabulated quadrupole moment Q of −132 mb (Stone, IAEA, INDC(NDS)-0833, 2021). A site's number counts its element's sites in the structure's order.", "The isomer shift is against CaSnO₃ or SnO₂, from the density at the nucleus by a straight line that is fitted to the measured shifts of 27 sites. How well it ranks similar crystals hasn't been tested.", "Spin–orbit coupling is left out, which can move the gradients at and beside Sn. In our tests it moved some heavy elements' by next to nothing, and Bi's in Bi₂Se₃ by over half."], "caution": "The crystal's structure or ground state is in some doubt; see the notes after the results.", "structure": {"cell": {"a": 4.579, "b": 4.039, "c": 11.367, "beta": 90.19}, "sites": [["Sn", "1a", 0, 0, 0], ["Sn", "1a", 0.2706, 0, 0.4906], ["Sn", "1b", 0.4959, 0.5, 0.7297], ["Ge", "1b", 0.7556, 0.5, 0.2351], ["Se", "1a", 0.3972, 0, 0.2528], ["Se", "1a", 0.8991, 0, 0.7574], ["Se", "1b", 0.4025, 0.5, 0.9668], ["Se", "1b", 0.8691, 0.5, 0.4547]], "relaxed_in": "r²SCAN+rVV10", "starting_structure": "a calculated one from the Open Quantum Materials Database"}, "values": {"sites": {"Sn1": {"isomer_shift_mm_per_s": 3.35, "quadrupole_splitting_mm_per_s": 0.92, "Vzz_1e21_V_per_m2": -10.8, "asymmetry": 0.44, "Vzz_axis": "at 56° to its shortest bond (to Se)"}, "Sn2": {"isomer_shift_mm_per_s": 3.3, "quadrupole_splitting_mm_per_s": 0.97, "Vzz_1e21_V_per_m2": -11.6, "asymmetry": 0.24, "Vzz_axis": "at 61° to its shortest bond (to Se)"}, "Sn3": {"isomer_shift_mm_per_s": 3.21, "quadrupole_splitting_mm_per_s": 1.06, "Vzz_1e21_V_per_m2": -12.6, "asymmetry": 0.25, "Vzz_axis": "at 43° to its shortest bond (to Se)"}}, "mean_isomer_shift_mm_per_s": 3.29}, "ground_state": {"method": "r²SCAN+rVV10", "program": "dft", "energy_above_hull_meV_per_atom": 14, "magnetic_order": "none"}, "notes_on_the_results": {"notes": ["By Löwdin's projections, Sn1's valence shell holds 1.81 s and 1.82 p electrons, of which the p orbital along the axis of Vzz holds 0.70 electrons, and the two across it 0.56 each on average; Sn2's valence shell holds 1.79 s and 1.86 p electrons, of which the p orbital along the axis of Vzz holds 0.72 electrons, and the two across it 0.57 each on average; Sn3's valence shell holds 1.77 s and 1.89 p electrons, of which the p orbital along the axis of Vzz holds 0.74 electrons, and the two across it 0.58 each on average. These counts move charge from anions to cations, so they compare only between sites with like neighbours, and to about 0.03 electron. In our tests an imbalance of under 0.2 electron followed the gradient poorly. In a few test crystals an s electron was worth about +3.6 mm/s of shift, and a p electron −0.4.", "The remaining notes are on the crystal's structure and ground state.", "At its size, the gap in r²SCAN+rVV10 is typically 20 to 40% too narrow, by our tests, and can be under half the real one."]}, "run_times": {"this_property": ["r²SCAN+rVV10 single point with electric field gradients (8 atoms, 192 k-points): 24 s on 4 vCPUs (AMD EPYC).", "r²SCAN+rVV10 single point (8 atoms, 192 k-points): 36 s on 4 vCPUs (AMD EPYC).", "Together these used 4.0 vCPU-minutes."]}}